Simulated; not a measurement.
{"formula": "CeSi2P6", "space_group": "Cmc2_1", "property": "a calculation that gave no result", "of": {"calculation": "a slab", "settings": {"faces": 3, "most_electrons": 3000, "hybrid_electrons": 1200, "states": true, "thickness": 12, "hybrid": true}, "face": "(0 0 1)", "cut": "2 of 2"}, "method": {"name": "a slab, for the crystal as relaxed in r²SCAN", "program": "dft"}, "notes": ["The remaining notes are on the crystal's structure and ground state.", "r²SCAN leaves the 4f electron of trivalent Ce at the Fermi level, which can make an insulator a metal. A partly filled 4f shell has several states in r²SCAN, and a calculation can end in one that is up to 0.1 eV per atom above the lowest.", "In our tests on intermetallic compounds and pnictides of trivalent Ce, HSE06 narrowed the gap in over a third, and widened it in most others. So the gap in r²SCAN can be too wide as well as too narrow.", "r²SCAN can choose the wrong magnetic order, or give one to a crystal that really has none."], "caution": "Some of these results are doubtful; see the notes after them.", "structure": {"cell": {"a": 10.159, "b": 28.215, "c": 10.396}, "sites": [["Ce", "4a", 0, 0.041, 0], ["Ce", "4a", 0, 0.2342, 0.4614], ["Ce", "4a", 0, 0.3098, 0.9803], ["Ce", "4a", 0, 0.4191, 0.5747], ["Si", "8b", 0.1605, 0.0807, 0.3982], ["Si", "8b", 0.1705, 0.4338, 0.2171], ["Si", "8b", 0.171, 0.1783, 0.191], ["Si", "8b", 0.1771, 0.1649, 0.857], ["P", "4a", 0, 0.0427, 0.2966], ["P", "4a", 0, 0.0773, 0.7201], ["P", "4a", 0, 0.1558, 0.7226], ["P", "4a", 0, 0.2271, 0.1747], ["P", "4a", 0, 0.3186, 0.7003], ["P", "4a", 0, 0.3454, 0.3685], ["P", "4a", 0, 0.4249, 0.9371], ["P", "4a", 0, 0.4689, 0.1131], ["P", "8b", 0.1532, 0.0472, 0.5971], ["P", "8b", 0.1547, 0.3544, 0.2224], ["P", "8b", 0.1598, 0.4576, 0.8228], ["P", "8b", 0.1641, 0.2674, 0.6895], ["P", "8b", 0.1996, 0.4709, 0.4034], ["P", "8b", 0.2022, 0.1565, 0.3985], ["P", "8b", 0.2045, 0.1225, 0.0391], ["P", "8b", 0.2065, 0.242, 0.8866]], "relaxed_in": "r²SCAN", "starting_structure": "a calculated one from the Open Quantum Materials Database"}, "ground_state": {"method": "r²SCAN", "program": "dft", "energy_above_hull_meV_per_atom": 0, "magnetic_order": "ferromagnetic", "kind_of_order_is_decided_in_this_method": false}, "notes_on_the_results": {"notes": ["Those differ slightly, which adds to the error of any difference between the runs, and can by itself fail a check.", "The slab of (0 0 1) gave no values. A run needed more time or memory than it was given.", "The remaining notes are on the crystal's structure and ground state.", "The magnetic order is undecided, since the lowest states are too close to rank with confidence."]}, "run_times": {"this_calculation": ["The learned potential PET-OMat, first guess at the structure, which DFT may not use (72 atoms): 16 s on 4 vCPUs (AMD EPYC).", "The learned potential PET-OMat, screening and relaxations of candidate slabs, 5 runs: from 12 s (at most 96 atoms) to 7.2 min (at most 200 atoms, 6 faces) on 16 vCPUs (AMD EPYC), summing to 14 min.", "r²SCAN relaxation in a fixed cell, with its SCF unconverged (72 atoms, 9 k-points, spin-polarised, cell with vacuum): 19 min on 16 vCPUs (Intel Xeon).", "r²SCAN relaxation in a fixed cell, with its SCF unconverged, 2 runs (216 atoms, 6 k-points, spin-polarised, cell with vacuum): 3.8 to 11 h each on 32 vCPUs.", "r²SCAN relaxation in a fixed cell (72 atoms, 9 k-points, spin-polarised, cell with vacuum, 10 steps): 2.4 h on 32 vCPUs (Intel Xeon).", "r²SCAN single point, 5 runs (spin-polarised): from 48 min (72 atoms, 9 k-points, cell with vacuum) to 7.3 h (144 atoms, 9 k-points, cell with vacuum) on 32 vCPUs (Intel Xeon), summing to 15 h.", "r²SCAN single point (72 atoms, 3×3×3 k-mesh, spin-polarised): 41 min on 16 vCPUs (Intel Xeon).", "r²SCAN single point, with its SCF unconverged, 6 runs (spin-polarised): from 78 min (144 atoms, 9 k-points, cell with vacuum) to 5.0 h (144 atoms, 36 k-points, cell with vacuum) on 32 vCPUs (Intel Xeon), summing to 16 h.", "r²SCAN single point, with its SCF unconverged, 2 runs (72 atoms, spin-polarised): 42 min (36 k-points) and 42 min (24 k-points) on 16 vCPUs (Intel Xeon).", "r²SCAN single point, out of memory, 3 runs (spin-polarised): from 3 s (144 atoms, 36 k-points, cell with vacuum) to 4 s (72 atoms, 168 k-points) on 32 vCPUs (Intel Xeon), summing to 10 s.", "r²SCAN single point, out of memory (216 atoms, 24 k-points, spin-polarised, cell with vacuum): 26 s on 16 vCPUs (Intel Xeon).", "r²SCAN single point, 5 runs (spin-polarised, cell with vacuum): from 36 min (144 atoms, 24 k-points) to 3.7 h (216 atoms, 24 k-points) on 32 vCPUs (Intel Xeon), summing to 7.9 h.", "r²SCAN single point (144 atoms, 6 k-points, spin-polarised, cell with vacuum): 33 min on 16 vCPUs (Intel Xeon).", "r²SCAN relaxation in a fixed cell (144 atoms, 6 k-points, spin-polarised, cell with vacuum, 17 steps): 89 min on 16 vCPUs (Intel Xeon).", "r²SCAN relaxation in a fixed cell, 3 runs (spin-polarised, cell with vacuum): from 16 min (144 atoms, 6 k-points, 8 steps) to 84 min (216 atoms, 12 k-points, 9 steps) on 32 vCPUs (Intel Xeon), summing to 2.0 h.", "r²SCAN relaxation in a fixed cell, out of memory (216 atoms, 6 k-points, spin-polarised, cell with vacuum): 7 s on 32 vCPUs (Intel Xeon).", "r²SCAN single point with band energies, 2 runs (72 atoms, bands at 1 k-point, spin-polarised): 37 min (6 k-points) and 38 min (15 k-points) on 16 vCPUs (Intel Xeon).", "HSE06 single point with band energies, with its SCF unconverged (72 atoms, 6 k-points, bands at 2 k-points, spin-polarised): 7.2 min on 32 vCPUs (AMD EPYC).", "HSE06 single point with band energies, 2 runs (72 atoms, 6 k-points, bands at 2 k-points, spin-polarised): 98 min to 2.4 h each on 32 vCPUs (AMD EPYC).", "PBEsol+U single point, 2 runs (72 atoms, 4 k-points, spin-polarised): 48 s to 9.6 min each on 16 vCPUs (AMD EPYC).", "PBEsol+U search for the lowest filling of the orbitals (72 atoms, 4 k-points, spin-polarised, light settings): 4.5 min on 16 vCPUs (AMD EPYC).", "Together these used 2064 vCPU-hours."]}}